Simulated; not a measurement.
{"formula": "Ca8Bi5Te", "space_group": "I-4", "property": "Bader charges", "method": {"name": "r²SCAN+rVV10, with Bader's analysis of the density", "program": "our DFT code", "known_error": "In our tests on over 100 crystals, our DFT code's and VASP's mean charges of an element differed by 0.01 e in the median, and by about 0.3 e at most, in perchlorates, where our DFT code's match a calculation with all the electrons."}, "notes": ["A Bader charge is not an oxidation state: in a salt it's usually smaller, and in an alloy it also counts how the atoms share the space.", "Our own script averages the atoms' charges, and gives any maximum of the density on a bond between two like atoms of a non-metal or metalloid to those atoms.", "Electrons between the atoms, as in an electride, count as an atom's unless the density has a maximum there.", "The values leave out spin–orbit coupling."], "structure": {"cell": {"a": 9.56, "c": 9.586}, "sites": [["Ca", "8g", 0.0719, 0.176, 0.3002], ["Ca", "8g", 0.076, 0.3236, 0.945], ["Bi", "2a", 0, 0, 0], ["Bi", "8g", 0.1271, 0.2514, 0.6225], ["Te", "2c", 0, 0.5, 0.25]], "relaxed_in": "r²SCAN+rVV10", "starting_structure": "a calculated one from the Alexandria database"}, "values": {"mean_charges_e": {"Ca": 1.38, "Bi": -1.89, "Te": -1.56}, "mean_basin_volumes_Å3": {"Ca": 15.7, "Bi": 52.6, "Te": 49.1}}, "ground_state": {"method": "r²SCAN+rVV10", "program": "our DFT code", "energy_above_hull_meV_per_atom": 0, "magnetic_order": "none"}, "notes_on_the_results": {"notes": ["The remaining notes are on the crystal's structure and ground state.", "The ground state's Fermi level lies about 0.5 eV below a gap of about 1.3 eV, with 1 hole between them for every 14 atoms.", "Spin–orbit coupling takes the ground state's density of states at the Fermi level from 0.44 to 0.31 per eV per atom."]}, "run_times": {"this_property": ["Our DFT code, r²SCAN+rVV10 single point with Bader charges (14 atoms, 6×6×6 k-mesh): 23 s on 16 vCPUs (AMD EPYC)."]}}